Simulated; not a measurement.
{"formula": "GdAuSe2", "space_group": "P-42_1m", "property": "effective masses", "method": {"name": "r²SCAN without spin–orbit coupling or phonons, as the bare bands' conductivity masses, averaged over each edge's carriers at 300 K", "program": "The DFT code and BoltzTraP2 26.3.1", "known_error": "We have no test on magnets, whose masses depend strongly on the functional."}, "notes": ["A carrier's mass is the harmonic mean over directions.", "The distance to the next band is the least at one k-point, among the states within 0.1 eV of the edge.", "The moments are held in their order, which a real crystal may have lost at 300 K. Another order, even of nearly the same energy, can halve or double a heavy mass.", "The remaining notes are on the crystal's structure and ground state.", "r²SCAN can choose the wrong magnetic order, or give one to a crystal that really has none."], "caution": "Some of these results are doubtful; see the notes after them.", "structure": {"cell": {"a": 6.609, "c": 4.517}, "sites": [["Gd", "2c", 0, 0.5, 0.1935], ["Au", "2a", 0, 0, 0], ["Se", "4e", 0.2001, 0.7001, 0.7149]], "relaxed_in": "r²SCAN", "starting_structure": "a calculated one from the Alexandria database"}, "values": {"electron_mass_mₑ": 0.25, "electron_masses_by_direction_mₑ": {"in the ab plane": 0.23, "along c": 0.29}, "electron_density_of_states_mass_mₑ": 0.23, "effective_density_of_conduction_states_at_300_K_per_cm3": 2.8e+18, "distance_to_the_next_conduction_band_of_its_spin_eV": 0.85, "hole_mass_mₑ": 0.67, "hole_masses_by_direction_mₑ": {"in the ab plane": 0.73, "along c": 0.58}, "hole_density_of_states_mass_mₑ": 0.86, "effective_density_of_valence_states_at_300_K_per_cm3": 2e+19, "distance_to_the_next_valence_band_of_its_spin_eV": 0.0}, "ground_state": {"method": "r²SCAN", "program": "dft", "energy_above_hull_meV_per_atom": 83, "magnetic_order": "antiferromagnetic"}, "notes_on_the_results": {"notes": ["The gap of these bands, 0.62 eV, is well under HSE06's, 1.10, so a light band's mass is probably too light.", "The magnetic cell is twice as large as the crystal's primitive cell. That folds the bands, so the next band can be the same one, brought from another wavevector.", "The remaining notes are on the crystal's structure and ground state.", "Another structure of this formula, one built by analogy with a form of GdCuSe₂, in space group Pbcm, lies 18 meV per atom below the crystal.", "At its size, the gap in r²SCAN is typically 20 to 40% too narrow, by our tests, and can be under half the real one."]}, "run_times": {"this_property": ["r²SCAN single point with band energies, 6 runs (16 atoms, 96 k-points, spin-polarised): from 46 s (bands at 27 k-points) to 5.0 min (bands at 320 k-points) on 16 vCPUs (Intel Xeon), summing to 17 min.", "BoltzTraP2, band interpolation and Boltzmann transport (16 atoms, 14 bands, 510 irreducible k-points): 21 s on 4 vCPUs (AMD EPYC).", "Together these used 4.4 vCPU-hours."]}}